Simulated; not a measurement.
{"formula": "C17H8Br2O3", "space_group": "C2/c", "property": "relaxed structure and formation energy", "method": {"name": "r²SCAN+rVV10", "program": "dft", "known_error": "On molecular and organic crystals with hydrogen in our tests, none with a Hubbard U, it put 14 formation energies 0.1 eV per atom below their measured enthalpies, and made volumes 5% too small, on average. Its competing phases and elements may have used any of our builds. Put on one zero, their energies agreed within 0.13 meV per atom in nine of ten, but about one magnetic run in fifty ended in another state."}, "notes": ["The hull is built from a list of measured and predicted phases of these elements, in the same method. Most of those were relaxed by a learned potential and then loosely by DFT, which in a few left the potential's cell as it was.", "The formation energy leaves out zero-point energy, which matters with so much hydrogen.", "The cohesive energy is relative to free atoms, and not to free molecules.", "An organic compound can lie far above the hull and still keep, since its bonds change only over high barriers.", "The groups are judged by their atoms' distances, and leave out bonds to metals.", "A label such as C1 counts that element's sites, in the structure's order.", "The formation energy is relative to graphite, H₂ molecules, O₂ molecules and solid Br₂.", "Our list of phases has no other structure of this formula, so none was compared.", "In a crystal of molecules, the gap in r²SCAN+rVV10 was typically 35 to 45% narrower than by G₀W₀ in our tests."], "structure": {"cell": {"a": 29.562, "b": 6.203, "c": 7.726, "beta": 106.18}, "sites": [["C", "4e", 0, 0.0037, 0.25], ["C", "8f", 0.0368, 0.1158, 0.6989], ["C", "8f", 0.0534, 0.3228, 0.7234], ["C", "8f", 0.0947, 0.3265, 0.6621], ["C", "8f", 0.0995, 0.1166, 0.6014], ["C", "8f", 0.1295, 0.4798, 0.6626], ["C", "8f", 0.1363, 0.0512, 0.5361], ["C", "8f", 0.1673, 0.4115, 0.6044], ["C", "8f", 0.171, 0.2027, 0.5399], ["H", "8f", 0.0391, 0.4554, 0.7818], ["H", "8f", 0.1274, 0.3583, 0.2118], ["H", "8f", 0.1387, 0.1109, 0.9879], ["H", "8f", 0.2013, 0.1594, 0.4941], ["O", "4e", 0, 0.202, 0.25], ["O", "8f", 0.0645, 0.0117, 0.1237], ["Br", "8f", 0.2179, 0.3945, 0.1161]], "relaxed_in": "r²SCAN+rVV10", "before_relaxation": {"source": "a measured one from the Crystallography Open Database", "space_group": "C2/c", "cell": {"a": 29.644, "b": 6.254, "c": 7.819, "beta": 105.09}, "sites": [["C", "4e", 0, 0.0075, 0.25], ["C", "8f", 0.0373, 0.1131, 0.7003], ["C", "8f", 0.0537, 0.3162, 0.7269], ["C", "8f", 0.0954, 0.3223, 0.6654], ["C", "8f", 0.1002, 0.1165, 0.6029], ["C", "8f", 0.1301, 0.4749, 0.6667], ["C", "8f", 0.1372, 0.052, 0.5368], ["C", "8f", 0.1678, 0.409, 0.6069], ["C", "8f", 0.1717, 0.2029, 0.5416], ["H", "8f", 0.0404, 0.4312, 0.7763], ["H", "8f", 0.1278, 0.3831, 0.2068], ["H", "8f", 0.1387, 0.0877, 0.9908], ["H", "8f", 0.1982, 0.1666, 0.5006], ["O", "4e", 0, 0.2031, 0.25], ["O", "8f", 0.0649, 0.0137, 0.1234], ["Br", "8f", 0.218, 0.3977, 0.118]]}}, "values": {"formation_energy_eV_per_atom": -0.082, "energy_above_hull_meV_per_atom": 304, "cohesive_energy_eV_per_atom": 5.46, "band_gap_eV": 2.28, "gap_is_direct": true, "least_direct_gap_eV": 2.28, "density_g_per_cm3": 2.05, "volume_Å3_per_atom": 11.34, "magnetic_order": "none", "covalent_groups_of_non_metals_per_formula_unit": {"C17H8Br2O3": 1}, "dimensions_of_bonding": 0, "is_polar": false, "nearest_neighbours_Å": {"C–H": 1.08, "C–O": 1.23, "C–C": 1.37, "C–Br": 1.9}, "neighbours": {"C1, C2 and C5": "1 O at 1.23 to 1.38 Å and 2 C at 1.37 to 1.46 Å", "C3, C6, C7 and C9": "1 H at 1.08 Å and 2 C at 1.37 to 1.43 Å (C–C–C 106 to 120°)", "C4": "3 C (2 at 1.40 and 1 at 1.43 Å)", "C8": "2 C at 1.38 and 1.40 Å (123° apart) and 1 Br at 1.90 Å", "H1, H2, H3 and H4": "1 C at 1.08 Å", "O1": "1 C at 1.23 Å", "O2": "2 C at 1.35 and 1.38 Å (106° apart)", "Br": "1 C at 1.90 Å"}, "lowest_mixture_of_other_formulas": [{"formula": "C", "share_of_atoms": 0.567}, {"formula": "(H3O)Br", "space_group": "R3m", "share_of_atoms": 0.25, "formation_energy_eV_per_atom": -0.827, "structure_is_from": "the Materials Project"}, {"formula": "(H3O)Br·2H2O", "space_group": "Cc", "share_of_atoms": 0.183, "formation_energy_eV_per_atom": -0.978, "structure_is_from": "the Materials Project"}], "energy_above_that_mixture_meV_per_atom": 304}, "measured": ["Measured at 100 K: a = 29.644 Å, b = 6.254 Å, c = 7.819 Å and β = 105.09° (Yilmaz et al., Acta Crystallographica C, 2005; COD 2015079). The relaxed volume is 2.8% smaller. In the measured cell, the relaxed fractional coordinates put every atom but H within 0.05 Å of its measured place, and every H within 0.17 Å. A measured place of H is often rough, above all where it was found with X-rays, which hardly see H and put it too near the atom that it is bonded to."], "notes_on_the_results": {"notes": ["DFT reaches this structure both by itself and after a learned potential has taken the relaxation's first steps. No distortion of lower symmetry was looked for, except any that an order of spins or orbitals brings, so the crystal may be unstable against one.", "The strongest bonds, judged by their lengths, form separate C₁₇H₈O₃Br₂ groups, and the shortest contact between those is H–O at 2.40 Å. Between atoms other than H it is C–O at 2.99 Å.", "No moments survive from a start with parallel spins.", "The band gap is direct, at Γ."]}, "run_times": {"relaxation_and_ground_state": ["The learned potential PET-MAD, first guess at the structure, which DFT may not use (60 atoms): 35 s on 4 vCPUs (AMD EPYC).", "r²SCAN+rVV10 single point, 2 runs (60 atoms, 15 k-points, spin-polarised): 9 to 14 s each on 16 vCPUs (AMD EPYC).", "r²SCAN+rVV10 relaxation, 5 runs (60 atoms): from 7 s (15 k-points, 2 steps) to 37 s (15 k-points, 6 steps) on 16 vCPUs, summing to 84 s.", "r²SCAN+rVV10 single point with band energies, 2 runs (60 atoms, 15 k-points): 8 s (bands at 5 k-points) and 21 s (bands at 43 k-points) on 16 vCPUs.", "Together these used 39 vCPU-minutes."]}}